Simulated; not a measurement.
{"formula": "Ba4CaB3N6", "space_group": "Im-3m", "property": "electric field gradients and quadrupole couplings", "method": {"name": "r²SCAN", "program": "dft", "known_error": "In our tests on 74 crystals, 83 quadrupole couplings of various elements lay typically 10% from the measured ones, and within 25% four times in five, though small ones can be far off."}, "notes": ["The gradients are for atoms at rest. Vzz is the tensor's principal value of largest size. A coupling is the size of eQVzz/h, for the isotope's tabulated quadrupole moment Q (Stone, IAEA, INDC(NDS)-0833, 2021)."], "caution": "Some of these results are doubtful; see the notes after them.", "structure": {"cell": {"a": 7.899}, "sites": [["Ba", "8c", 0.25, 0.25, 0.25], ["Ca", "2a", 0, 0, 0], ["B", "6b", 0, 0.5, 0.5], ["N", "12e", 0.3281, 0, 0]], "relaxed_in": "r²SCAN", "starting_structure": "a guess, made by putting other elements into another crystal's structure, and relaxing or resizing it with learned potentials"}, "values": {"sites": {"Ba": {"Vzz_1e21_V_per_m2": -5.61, "asymmetry": 0.0, "isotope": "137Ba", "quadrupole_coupling_size_MHz": 32.0, "highest_NQR_line_MHz": 16.0}, "Ca": {"Vzz_1e21_V_per_m2": 0.0}, "B": {"Vzz_1e21_V_per_m2": -3.26, "asymmetry": 0.0, "Vzz_axis": "along ⟨100⟩ (towards a neighbouring N)", "isotope": "11B", "quadrupole_coupling_size_MHz": 3.2, "highest_NQR_line_MHz": 1.6}, "N": {"Vzz_1e21_V_per_m2": 0.16, "asymmetry": 0.0, "isotope": "14N", "quadrupole_coupling_size_MHz": 0.078, "highest_NQR_line_MHz": 0.059}}}, "ground_state": {"method": "r²SCAN", "program": "dft", "energy_above_hull_meV_per_atom": 49, "magnetic_order": "none"}, "notes_on_the_results": {"notes": ["Among the atoms of B, Vzz lies along 3 different directions.", "By Löwdin's projections, B's p orbital along the axis of Vzz holds 0.81 electrons, and the two across it 0.67 each on average. These counts move charge from anions to cations, so they compare only between sites with like neighbours, and to about 0.03 electron. In our tests an imbalance of under 0.2 electron followed the gradient poorly.", "At Ba and N, a coarser mesh of k-points may change the gradient by up to a quarter, or by 0.04 × 10²¹ V/m² where it is small.", "The remaining notes are on the crystal's structure and ground state.", "The ground state's Fermi level lies about 0.3 eV above a gap of about 2.9 eV, with 1 electron between them for every 14 atoms."]}, "run_times": {"this_property": ["r²SCAN single point with electric field gradients, 2 runs (14 atoms): 13 s (8×8×8 k-mesh) and 17 s (10×10×10 k-mesh) on 4 vCPUs (AMD EPYC).", "r²SCAN single point (14 atoms, 8×8×8 k-mesh): 20 s on 4 vCPUs (AMD EPYC).", "Together these used 3.3 vCPU-minutes."]}}